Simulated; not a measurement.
{"formula": "HfNbCoSi2", "space_group": "C2/m", "property": "altermagnetism and spin splitting", "method": {"name": "r²SCAN", "program": "dft", "known_error": "Its classing of a given order agreed with a second analysis for all 137 antiferromagnets in our tests, so it is as sure as the calculated order and structure."}, "notes": ["The values leave out spin–orbit coupling.", "The remaining notes are on the crystal's structure and ground state.", "r²SCAN puts the magnetic metals Cr, Fe and Co too low in energy beside many of their compounds, so one that has been made can seem unstable, most of all where that element is among its competing phases.", "r²SCAN can give a metal moments that are too large, or that the real one lacks, and can choose the wrong order."], "values": {"is_altermagnet": false, "largest_spin_moment_within_a_sphere_μB": 0.79}, "structure": {"cell": {"a": 9.552, "b": 3.851, "c": 9.203, "beta": 119.13}, "sites": [["Hf", "4i", 0.0055, 0, 0.1783], ["Nb", "4i", 0.1873, 0, 0.5972], ["Co", "4i", 0.2788, 0, 0.1285], ["Si", "4i", 0.3528, 0, 0.9248], ["Si", "4i", 0.4827, 0, 0.6187]], "relaxed_in": "r²SCAN", "starting_structure": "a calculated one from the Open Quantum Materials Database"}, "ground_state": {"method": "r²SCAN", "program": "dft", "energy_above_hull_meV_per_atom": 27, "magnetic_order": "antiferromagnetic"}, "notes_on_the_results": {"notes": ["In the calculated order, spins are parallel out to 3.85 Å, and opposed in all of the Co–Co pairs at 4.66 Å and in all at 5.15 Å. The real crystal's pattern can be another.", "It isn't an altermagnet, since a translation takes one spin's atoms to the other's, which makes the two spins' bands the same at every k-point. None of the orders that were searched is one."]}}